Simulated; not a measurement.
{"formula": "YVB4", "space_group": "Pbam", "property": "pair of antisites", "of": {"defect": "two of B, V and Y on each other's sites", "charge": 0}, "method": {"name": "r²SCAN supercell, relaxed in a fixed cell", "program": "dft", "known_error": "It wasn't checked against measurement; in our tests larger cells changed it by up to 0.52 eV, and may change it by more where the two atoms aren't neighbours or leave their sites."}, "notes": ["An element's sites are numbered in the order in which the structure lists them."], "values": {"energy_to_exchange_two_nearby_atoms_eV": null}, "structure": {"cell": {"a": 6.005, "b": 11.621, "c": 3.439}, "sites": [["Y", "4g", 0.1239, 0.1515, 0], ["V", "4g", 0.1266, 0.4173, 0], ["B", "4h", 0.0233, 0.6918, 0.5], ["B", "4h", 0.1144, 0.5473, 0.5], ["B", "4h", 0.1364, 0.9675, 0.5], ["B", "4h", 0.2146, 0.8147, 0.5]], "relaxed_in": "r²SCAN", "starting_structure": "a calculated one from the Materials Project"}, "ground_state": {"method": "r²SCAN", "program": "dft", "energy_above_hull_meV_per_atom": 0, "magnetic_order": "none"}, "notes_on_the_results": {"notes": ["Its energy isn't settled. It changes the moments of atoms over 5.0 Å away by up to 0.3 μB, so either its own holes or electrons have settled far from it, or the whole supercell has turned magnetic. A pair that lies 2.53 eV above the cheapest fails a check. It changes the moments of atoms over 5.0 Å away by up to 0.4 μB, so either its own holes or electrons have settled far from it, or the whole supercell has turned magnetic. In a supercell of 96 atoms that repeats every 9.1 Å, the calculation gave 5.10 eV for the exchange of B3–V (2.31 Å). The cell's net moment changed by 1.16 μB. A lone swap's energy in this crystal may be very different, so nothing here counts as a value. A learned potential (PET-OMat) gave DFT its first guess. B4–V (2.30 Å), B4–Y (2.74 Å), B1–Y (2.66 Å), B2–V (2.28 Å), B3–Y (2.70 Å), B1–Y (2.77 Å), B3–Y (2.74 Å), B2–Y (2.63 Å) and B4–Y (2.69 Å) don't count, since on relaxing one of the two atoms goes back to its own site. But the exchange of B4–V (2.30 Å) then leaves another defect, with an atom of B 1.6 Å from the nearest B site. That takes only about 4.5 eV, on the relaxation's k-points and with no further check, so the crystal may disorder more easily than its swap suggests."]}, "run_times": {"this_property": ["The learned potential PET-OMat, relaxations of a supercell with an antisite pair, 2 runs (96 atoms): 82 s (11 defect positions) and 91 s (14 defect positions) on 16 vCPUs (AMD EPYC).", "r²SCAN relaxation in a fixed cell, 31 runs (96 atoms, 16 k-points): from 48 s (5 steps) to 9.9 min (19 steps) on 16 vCPUs (AMD EPYC), summing to 71 min.", "r²SCAN single point, 23 runs: from 17 s (24 atoms, 600 k-points) to 15 min (96 atoms, 150 k-points, spin-polarised) on 16 vCPUs (AMD EPYC), summing to 83 min.", "r²SCAN single point (24 atoms, 64 k-points): 15 s on 4 vCPUs (AMD EPYC).", "Together these used 42 vCPU-hours.", "Its runs, timed or not, include those on the perfect crystal."]}}